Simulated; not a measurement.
{"material": "amorphous Ga₀.₇La₀.₃O₁.₅ on 4H-SiC", "family": "amorphous insulators on GaN and silicon carbide", "design": {"channel": "4H-SiC", "host": "Ga", "guest": "La", "share": 0.3, "nitrogen": 0}, "what": "one periodic stack of amorphous Ga₀.₇La₀.₃O₁.₅ and 4H-SiC(0001), with two interfaces", "formula": "Ga28La12C120H24O72Si120", "method": "Quenched from the melt with the learned potential PET-MAD, and partly relaxed in r²SCAN with the channel's inner planes held. The barriers use this stack's line-up, HSE06 edges for the channel, and dielectric-dependent PBE0 edges for the vibrating glass. The channel is two mirrored halves, whose backs are capped with hydrogen and face each other across a gap.", "check_against_measurements": {"summary": "Barriers for holes were compared with 18 photoemission values from three groups, mostly of simple oxides on GaN. A change of insulator within one group's values was 0.63 eV off, against 1.03 eV for predicting no change, but among the metal oxides alone it was hardly better than predicting no change. Barriers for electrons failed the same check (1.6 eV off, no better than no change), and oxynitrides, the interface's own dipole and the other properties are unchecked.", "properties": {"barrier for holes": {"bar": "missed, with an error in a change of 0.63 eV, where 0.5 was allowed and predicting no change gives 1.03", "least_change_taken_as_resolved": "0.65 eV"}}, "failed": {"barrier for electrons": "an error in a change of 1.63 eV, against a bar of 0.50 and 1.60 for predicting no change"}}, "known_limit": "Against 12 measured cases on GaN and SiC, ten of this method's conduction edges were within about 0.8 eV, as often high as low. MgO's was about 3 eV too low, and that of an oxide of Al and Ti 1.5 eV too high. So a change in the barrier for electrons between insulators was no better than predicting none.", "caveats": ["By our own rule, a cell is partly crystallised if its cations' strongest Bragg peak is over half a perfect crystal's. Glassy ones have 0.15 to 0.4 of it, and some lie between.", "The hybrid's gaps of these glasses can miss those of real films by about 2 eV either way. Silica's is 9.9 eV against a measured 8.9 (Afanas'ev and Stesmans, 2000), and MgO's barriers on GaN are 2.3 eV for holes and 0.1 for electrons, against a measured 1.2 and 2.8 (Supardan and colleagues, 2019)."], "quench_ps": 13.8, "partly_crystallised": false, "strongest_bragg_peak_of_the_cations": 0.243, "barriers_ev": {"electrons": -0.111, "holes": 2.038}, "r2scan_gap_at_one_k_point_ev": 2.707, "largest_force_left_ev_angstrom": 0.129, "structure_from_learned_potential": {"lattice_angstrom": [[9.228, 5.328, 0.0], [-9.228, 5.328, 0.0], [0.0, 0.0, 45.21]], "sites_fractional": [["Si", 0.0055, 0.5048, 0.6063], ["Si", 0.1664, 0.8365, 0.6068], ["Si", 0.0001, 0.0006, 0.605], ["Si", 0.1678, 0.3339, 0.6046], ["Si", 0.3326, 0.6695, 0.6057], ["Si", 0.338, 0.1699, 0.6079], ["Si", 0.4974, 0.5009, 0.6046], ["Si", 0.6656, 0.8339, 0.6047], ["Si", 0.5051, 0.0041, 0.6079], ["Si", 0.6714, 0.3377, 0.6073], ["Si", 0.8335, 0.6717, 0.6058], ["Si", 0.8385, 0.1712, 0.6059], ["C", 0.1682, 0.6715, 0.5921], ["C", 0.3366, 0.0021, 0.5937], ["C", 0.1686, 0.1669, 0.5926], ["C", 0.332, 0.5017, 0.5914], ["C", 0.5006, 0.8364, 0.5926], ["C", 0.5029, 0.3358, 0.5927], ["C", 0.6654, 0.6676, 0.5916], ["C", 0.8336, 0.0015, 0.5918], ["C", 0.6698, 0.1697, 0.5931], ["C", 0.8368, 0.5046, 0.5929], ["C", 0.0007, 0.8358, 0.5919], ["C", 0.0026, 0.3368, 0.5918], ["Si", 0.1667, 0.6676, 0.5505], ["Si", 0.3341, 0.0003, 0.5513], ["Si", 0.1672, 0.1664, 0.5505], ["Si", 0.3328, 0.5002, 0.55], ["Si", 0.4999, 0.8342, 0.5505], ["Si", 0.5005, 0.3333, 0.5508], ["Si", 0.6664, 0.6666, 0.5501], ["Si", 0.8333, 0.0003, 0.5502], ["Si", 0.6669, 0.1671, 0.5509], ["Si", 0.8338, 0.5008, 0.5509], ["Si", 0.0002, 0.8336, 0.5503], ["Si", 0.0002, 0.334, 0.5503], ["C", 0.1667, 0.5, 0.5367], ["C", 0.3333, 0.8333, 0.5367], ["C", 0.1667, 1.0, 0.5367], ["C", 0.3333, 0.3333, 0.5367], ["C", 0.5, 0.6667, 0.5367], ["C", 0.5, 0.1667, 0.5367], ["C", 0.6667, 0.5, 0.5367], ["C", 0.8333, 0.8333, 0.5367], ["C", 0.6667, 1.0, 0.5367], ["C", 0.8333, 0.3333, 0.5367], ["C", 0.0, 0.6667, 0.5367], ["C", 0.0, 0.1667, 0.5367], ["Si", 0.1667, 0.5, 0.4948], ["Si", 0.3333, 0.8333, 0.4948], ["Si", 0.1667, 1.0, 0.4948], ["Si", 0.3333, 0.3333, 0.4948], ["Si", 0.5, 0.6667, 0.4948], ["Si", 0.5, 0.1667, 0.4948], ["Si", 0.6667, 0.5, 0.4948], ["Si", 0.8333, 0.8333, 0.4948], ["Si", 0.6667, 1.0, 0.4948], ["Si", 0.8333, 0.3333, 0.4948], ["Si", 0.0, 0.6667, 0.4948], ["Si", 0.0, 0.1667, 0.4948], ["C", 0.1667, 0.6667, 0.4808], ["C", 0.3333, 0.0, 0.4808], ["C", 0.1667, 0.1667, 0.4808], ["C", 0.3333, 0.5, 0.4808], ["C", 0.5, 0.8333, 0.4808], ["C", 0.5, 0.3333, 0.4808], ["C", 0.6667, 0.6667, 0.4808], ["C", 0.8333, 0.0, 0.4808], ["C", 0.6667, 0.1667, 0.4808], ["C", 0.8333, 0.5, 0.4808], ["C", 0.0, 0.8333, 0.4808], ["C", 0.0, 0.3333, 0.4808], ["Si", 0.1667, 0.6667, 0.4391], ["Si", 0.3333, 0.0, 0.4391], ["Si", 0.1667, 0.1667, 0.4391], ["Si", 0.3333, 0.5, 0.4391], ["Si", 0.5, 0.8333, 0.4391], ["Si", 0.5, 0.3333, 0.4391], ["Si", 0.6667, 0.6667, 0.4391], ["Si", 0.8333, 0.0, 0.4391], ["Si", 0.6667, 0.1667, 0.4391], ["Si", 0.8333, 0.5, 0.4391], ["Si", 0.0, 0.8333, 0.4391], ["Si", 0.0, 0.3333, 0.4391], ["C", 1.0, 0.5, 0.4253], ["C", 0.1667, 0.8333, 0.4253], ["C", 0.0, 0.0, 0.4253], ["C", 0.1667, 0.3333, 0.4253], ["C", 0.3333, 0.6667, 0.4253], ["C", 0.3333, 0.1667, 0.4253], ["C", 0.5, 0.5, 0.4253], ["C", 0.6667, 0.8333, 0.4253], ["C", 0.5, 1.0, 0.4253], ["C", 0.6667, 0.3333, 0.4253], ["C", 0.8333, 0.6667, 0.4253], ["C", 0.8333, 0.1667, 0.4253], ["Si", 1.0, 0.5, 0.3834], ["Si", 0.1667, 0.8333, 0.3834], ["Si", 0.0, 0.0, 0.3834], ["Si", 0.1667, 0.3333, 0.3834], ["Si", 0.3333, 0.6667, 0.3834], ["Si", 0.3333, 0.1667, 0.3834], ["Si", 0.5, 0.5, 0.3834], ["Si", 0.6667, 0.8333, 0.3834], ["Si", 0.5, 1.0, 0.3834], ["Si", 0.6667, 0.3333, 0.3834], ["Si", 0.8333, 0.6667, 0.3834], ["Si", 0.8333, 0.1667, 0.3834], ["C", 0.1667, 0.6667, 0.3694], ["C", 0.3333, 0.0, 0.3694], ["C", 0.1667, 0.1667, 0.3694], ["C", 0.3333, 0.5, 0.3694], ["C", 0.5, 0.8333, 0.3694], ["C", 0.5, 0.3333, 0.3694], ["C", 0.6667, 0.6667, 0.3694], ["C", 0.8333, 0.0, 0.3694], ["C", 0.6667, 0.1667, 0.3694], ["C", 0.8333, 0.5, 0.3694], ["C", 0.0, 0.8333, 0.3694], ["C", 0.0, 0.3333, 0.3694], ["H", 0.1667, 0.6667, 0.3458], ["H", 0.3333, 0.0, 0.3458], ["H", 0.1667, 0.1667, 0.3458], ["H", 0.3333, 0.5, 0.3458], ["H", 0.5, 0.8333, 0.3458], ["H", 0.5, 0.3333, 0.3458], ["H", 0.6667, 0.6667, 0.3458], ["H", 0.8333, 0.0, 0.3458], ["H", 0.6667, 0.1667, 0.3458], ["H", 0.8333, 0.5, 0.3458], ["H", 0.0, 0.8333, 0.3458], ["H", 0.0, 0.3333, 0.3458], ["Si", 0.9994, 0.4986, 0.0001], ["Si", 0.1637, 0.8315, 0.0029], ["Si", 0.9998, 0.9976, 0.0023], ["Si", 0.1657, 0.3317, 0.0003], ["Si", 0.3325, 0.6687, 0.0002], ["Si", 0.3315, 0.1692, 0.999], ["Si", 0.4983, 0.502, 0.9979], ["Si", 0.6661, 0.8327, 0.9995], ["Si", 0.4988, 0.9977, 0.9998], ["Si", 0.6638, 0.3308, 0.9975], ["Si", 0.8281, 0.6633, 0.0018], ["Si", 0.8343, 0.1631, 0.0004], ["C", 0.1649, 0.6652, 0.0147], ["C", 0.3326, 0.001, 0.0133], ["C", 0.1662, 0.1666, 0.0145], ["C", 0.3316, 0.5002, 0.013], ["C", 0.4994, 0.8331, 0.0139], ["C", 0.4993, 0.3342, 0.0124], ["C", 0.6635, 0.6653, 0.0139], ["C", 0.8331, 0.9982, 0.0146], ["C", 0.6662, 0.1652, 0.0126], ["C", 0.8311, 0.4963, 0.0134], ["C", 0.9972, 0.8302, 0.0152], ["C", 0.9993, 0.3325, 0.0136], ["Si", 0.1664, 0.6661, 0.0562], ["Si", 0.3337, 0.0007, 0.0557], ["Si", 0.1671, 0.1672, 0.056], ["Si", 0.3334, 0.5001, 0.0553], ["Si", 0.5, 0.8334, 0.0556], ["Si", 0.5001, 0.3338, 0.0548], ["Si", 0.6656, 0.6661, 0.0556], ["Si", 0.833, 0.9996, 0.056], ["Si", 0.6665, 0.1665, 0.0552], ["Si", 0.8325, 0.4988, 0.0555], ["Si", 0.9993, 0.8327, 0.0566], ["Si", 0.9999, 0.3333, 0.0557], ["C", 0.1667, 0.5, 0.0695], ["C", 0.3333, 0.8333, 0.0695], ["C", 0.1667, 1.0, 0.0695], ["C", 0.3333, 0.3333, 0.0695], ["C", 0.5, 0.6667, 0.0695], ["C", 0.5, 0.1667, 0.0695], ["C", 0.6667, 0.5, 0.0695], ["C", 0.8333, 0.8333, 0.0695], ["C", 0.6667, 1.0, 0.0695], ["C", 0.8333, 0.3333, 0.0695], ["C", 0.0, 0.6667, 0.0695], ["C", 0.0, 0.1667, 0.0695], ["Si", 0.1667, 0.5, 0.1114], ["Si", 0.3333, 0.8333, 0.1114], ["Si", 0.1667, 1.0, 0.1114], ["Si", 0.3333, 0.3333, 0.1114], ["Si", 0.5, 0.6667, 0.1114], ["Si", 0.5, 0.1667, 0.1114], ["Si", 0.6667, 0.5, 0.1114], ["Si", 0.8333, 0.8333, 0.1114], ["Si", 0.6667, 1.0, 0.1114], ["Si", 0.8333, 0.3333, 0.1114], ["Si", 0.0, 0.6667, 0.1114], ["Si", 0.0, 0.1667, 0.1114], ["C", 0.1667, 0.6667, 0.1253], ["C", 0.3333, 0.0, 0.1253], ["C", 0.1667, 0.1667, 0.1253], ["C", 0.3333, 0.5, 0.1253], ["C", 0.5, 0.8333, 0.1253], ["C", 0.5, 0.3333, 0.1253], ["C", 0.6667, 0.6667, 0.1253], ["C", 0.8333, 0.0, 0.1253], ["C", 0.6667, 0.1667, 0.1253], ["C", 0.8333, 0.5, 0.1253], ["C", 0.0, 0.8333, 0.1253], ["C", 0.0, 0.3333, 0.1253], ["Si", 0.1667, 0.6667, 0.1671], ["Si", 0.3333, 0.0, 0.1671], ["Si", 0.1667, 0.1667, 0.1671], ["Si", 0.3333, 0.5, 0.1671], ["Si", 0.5, 0.8333, 0.1671], ["Si", 0.5, 0.3333, 0.1671], ["Si", 0.6667, 0.6667, 0.1671], ["Si", 0.8333, 0.0, 0.1671], ["Si", 0.6667, 0.1667, 0.1671], ["Si", 0.8333, 0.5, 0.1671], ["Si", 0.0, 0.8333, 0.1671], ["Si", 0.0, 0.3333, 0.1671], ["C", 1.0, 0.5, 0.1809], ["C", 0.1667, 0.8333, 0.1809], ["C", 0.0, 0.0, 0.1809], ["C", 0.1667, 0.3333, 0.1809], ["C", 0.3333, 0.6667, 0.1809], ["C", 0.3333, 0.1667, 0.1809], ["C", 0.5, 0.5, 0.1809], ["C", 0.6667, 0.8333, 0.1809], ["C", 0.5, 1.0, 0.1809], ["C", 0.6667, 0.3333, 0.1809], ["C", 0.8333, 0.6667, 0.1809], ["C", 0.8333, 0.1667, 0.1809], ["Si", 1.0, 0.5, 0.2228], ["Si", 0.1667, 0.8333, 0.2228], ["Si", 0.0, 0.0, 0.2228], ["Si", 0.1667, 0.3333, 0.2228], ["Si", 0.3333, 0.6667, 0.2228], ["Si", 0.3333, 0.1667, 0.2228], ["Si", 0.5, 0.5, 0.2228], ["Si", 0.6667, 0.8333, 0.2228], ["Si", 0.5, 1.0, 0.2228], ["Si", 0.6667, 0.3333, 0.2228], ["Si", 0.8333, 0.6667, 0.2228], ["Si", 0.8333, 0.1667, 0.2228], ["C", 0.1667, 0.6667, 0.2367], ["C", 0.3333, 0.0, 0.2367], ["C", 0.1667, 0.1667, 0.2367], ["C", 0.3333, 0.5, 0.2367], ["C", 0.5, 0.8333, 0.2367], ["C", 0.5, 0.3333, 0.2367], ["C", 0.6667, 0.6667, 0.2367], ["C", 0.8333, 0.0, 0.2367], ["C", 0.6667, 0.1667, 0.2367], ["C", 0.8333, 0.5, 0.2367], ["C", 0.0, 0.8333, 0.2367], ["C", 0.0, 0.3333, 0.2367], ["H", 0.1667, 0.6667, 0.2604], ["H", 0.3333, 0.0, 0.2604], ["H", 0.1667, 0.1667, 0.2604], ["H", 0.3333, 0.5, 0.2604], ["H", 0.5, 0.8333, 0.2604], ["H", 0.5, 0.3333, 0.2604], ["H", 0.6667, 0.6667, 0.2604], ["H", 0.8333, 0.0, 0.2604], ["H", 0.6667, 0.1667, 0.2604], ["H", 0.8333, 0.5, 0.2604], ["H", 0.0, 0.8333, 0.2604], ["H", 0.0, 0.3333, 0.2604], ["La", 0.2315, 0.4992, 0.9232], ["La", 0.7522, 0.001, 0.7378], ["O", 0.6834, 0.3464, 0.6431], ["O", 0.9011, 0.5653, 0.6871], ["Ga", 0.1988, 0.0091, 0.8346], ["O", 0.4814, 0.5013, 0.6409], ["O", 0.8858, 0.0165, 0.8012], ["O", 0.3295, 0.6574, 0.7458], ["Ga", 0.9856, 0.6545, 0.9483], ["Ga", 0.8304, 0.8463, 0.6635], ["Ga", 0.6524, 0.6633, 0.8538], ["O", 0.0657, 0.3014, 0.8221], ["La", 0.6226, 0.2423, 0.8454], ["Ga", 0.6173, 0.5408, 0.7926], ["Ga", 0.3554, 0.2325, 0.7632], ["O", 0.8554, 0.8097, 0.8513], ["O", 0.0469, 0.0683, 0.9153], ["O", 0.8909, 0.4274, 0.8471], ["La", 0.846, 0.331, 0.6822], ["O", 0.0775, 0.9126, 0.8025], ["O", 0.0346, 0.5017, 0.783], ["O", 0.6728, 0.8373, 0.9641], ["O", 0.42, 0.5302, 0.7924], ["O", 0.388, 0.1532, 0.8363], ["Ga", 0.8749, 0.8335, 0.8092], ["O", 0.7271, 0.9663, 0.901], ["O", 0.1642, 0.8479, 0.8571], ["O", 0.1325, 0.1184, 0.8525], ["O", 0.6776, 0.6164, 0.8928], ["O", 0.4904, 0.9902, 0.9629], ["O", 0.6586, 0.3223, 0.9614], ["O", 0.6694, 0.7305, 0.8093], ["Ga", 0.0573, 0.1823, 0.7905], ["O", 0.0207, 0.5096, 0.6423], ["O", 0.1585, 0.324, 0.9636], ["O", 0.2244, 0.7709, 0.694], ["O", 0.8561, 0.177, 0.642], ["O", 0.272, 0.057, 0.744], ["O", 0.3382, 0.4076, 0.8937], ["Ga", 0.1092, 0.9145, 0.7615], ["O", 0.5196, 0.0065, 0.6447], ["La", 0.6776, 0.1564, 0.9266], ["Ga", 0.1361, 0.2503, 0.7207], ["Ga", 0.4919, 0.734, 0.8069], ["O", 0.5907, 0.9069, 0.7821], ["O", 0.9812, 0.7254, 0.9133], ["O", 0.5503, 0.3352, 0.7734], ["La", 0.3242, 0.3527, 0.8401], ["O", 0.4941, 0.509, 0.962], ["O", 0.6124, 0.6186, 0.7512], ["La", 0.5222, 0.3946, 0.9216], ["La", 0.7985, 0.8149, 0.9268], ["O", 0.8307, 0.6283, 0.7983], ["O", 0.5375, 0.8932, 0.7026], ["Ga", 0.5897, 0.9053, 0.8712], ["O", 0.3816, 0.5656, 0.6963], ["O", 0.5897, 0.4776, 0.8353], ["O", 0.279, 0.7385, 0.9092], ["Ga", 0.7894, 0.6885, 0.7325], ["La", 0.9262, 0.6406, 0.8667], ["Ga", 0.6521, 0.3134, 0.7409], ["Ga", 0.3245, 0.8438, 0.9447], ["O", 0.1123, 0.7433, 0.7587], ["O", 0.2382, 0.2086, 0.7944], ["O", 0.1542, 0.8359, 0.643], ["O", 0.3171, 0.7248, 0.8105], ["O", 0.1382, 0.124, 0.6927], ["O", 0.8257, 0.688, 0.6417], ["Ga", 0.1701, 0.0334, 0.9397], ["O", 0.0511, 0.3159, 0.6937], ["O", 0.9201, 0.8569, 0.7504], ["O", 0.713, 0.0533, 0.8454], ["O", 0.9898, 0.9983, 0.6421], ["O", 0.6668, 0.8333, 0.6418], ["O", 0.3207, 0.1723, 0.9628], ["Ga", 0.9328, 0.5894, 0.7709], ["O", 0.5158, 0.728, 0.8531], ["O", 0.4907, 0.9984, 0.8801], ["O", 0.0078, 0.179, 0.7516], ["Ga", 0.3585, 0.7239, 0.7055], ["O", 0.1729, 0.3315, 0.6416], ["Ga", 0.7271, 0.0466, 0.8053], ["O", 0.9895, 0.2925, 0.9112], ["Ga", 0.2218, 0.6713, 0.7766], ["O", 0.8001, 0.5174, 0.7408], ["O", 0.3184, 0.3517, 0.7381], ["O", 0.8438, 0.1574, 0.964], ["Ga", 0.4138, 0.543, 0.7495], ["O", 0.8215, 0.0118, 0.685], ["Ga", 0.6333, 0.9551, 0.6669], ["La", 0.319, 0.0505, 0.6855], ["O", 0.6535, 0.3079, 0.8951], ["O", 0.2952, 0.9914, 0.92], ["Ga", 0.0195, 0.1639, 0.666], ["O", 0.8328, 0.664, 0.9654], ["O", 0.7419, 0.2105, 0.7314], ["O", 0.3467, 0.1726, 0.6435], ["O", 0.5443, 0.279, 0.7065], ["Ga", 0.0723, 0.6722, 0.6674], ["Ga", 0.2946, 0.8926, 0.8861], ["Ga", 0.0028, 0.1801, 0.9419], ["O", 0.7695, 0.233, 0.7985], ["Ga", 0.3206, 0.5023, 0.6591], ["O", 0.7505, 0.7304, 0.696], ["Ga", 0.9467, 0.3748, 0.8139], ["La", 0.6348, 0.4875, 0.6763], ["O", 0.1555, 0.8254, 0.9655], ["La", 0.9498, 0.131, 0.8702], ["O", 0.0062, 0.9958, 0.9659], ["O", 0.0075, 0.5086, 0.9631], ["O", 0.3295, 0.6619, 0.6417], ["O", 0.3255, 0.6816, 0.9641]]}, "structure_after_r2scan": {"lattice_angstrom": [[9.228, 5.328, 0.0], [-9.228, 5.328, 0.0], [0.0, 0.0, 45.21]], "sites_fractional": [["Si", 0.0033, 0.5053, 0.6072], ["Si", 0.1665, 0.8369, 0.6068], ["Si", 0.0007, 0.0013, 0.6048], ["Si", 0.165, 0.3308, 0.6047], ["Si", 0.3312, 0.6673, 0.6058], ["Si", 0.3376, 0.1691, 0.6076], ["Si", 0.4962, 0.499, 0.6041], ["Si", 0.6657, 0.8331, 0.6047], ["Si", 0.5014, 0.0025, 0.6076], ["Si", 0.6701, 0.3388, 0.6083], ["Si", 0.8317, 0.6699, 0.6059], ["Si", 0.8298, 0.1682, 0.6065], ["C", 0.1668, 0.6703, 0.5925], ["C", 0.3346, 0.0012, 0.5933], ["C", 0.1684, 0.1666, 0.5923], ["C", 0.3298, 0.4996, 0.5914], ["C", 0.4995, 0.8348, 0.5928], ["C", 0.5022, 0.335, 0.5925], ["C", 0.6643, 0.6666, 0.5916], ["C", 0.8331, 0.0023, 0.5922], ["C", 0.6656, 0.1695, 0.593], ["C", 0.8359, 0.5038, 0.5932], ["C", 0.9997, 0.8348, 0.5921], ["C", 0.9986, 0.3347, 0.5933], ["Si", 0.1664, 0.6674, 0.5507], ["Si", 0.3339, 0.0002, 0.5511], ["Si", 0.1673, 0.1664, 0.5504], ["Si", 0.3324, 0.4998, 0.55], ["Si", 0.4996, 0.8337, 0.5507], ["Si", 0.5007, 0.333, 0.5508], ["Si", 0.6662, 0.6665, 0.5501], ["Si", 0.8331, 0.0006, 0.5504], ["Si", 0.6661, 0.1673, 0.551], ["Si", 0.8338, 0.5006, 0.5511], ["Si", 0.0001, 0.8332, 0.5504], ["Si", 0.9992, 0.3336, 0.5508], ["C", 0.1667, 0.5, 0.5367], ["C", 0.3333, 0.8333, 0.5367], ["C", 0.1667, 1.0, 0.5367], ["C", 0.3333, 0.3333, 0.5367], ["C", 0.5, 0.6667, 0.5367], ["C", 0.5, 0.1667, 0.5367], ["C", 0.6667, 0.5, 0.5367], ["C", 0.8333, 0.8333, 0.5367], ["C", 0.6667, 1.0, 0.5367], ["C", 0.8333, 0.3333, 0.5367], ["C", 0.0, 0.6667, 0.5367], ["C", 0.0, 0.1667, 0.5367], ["Si", 0.1667, 0.5, 0.4948], ["Si", 0.3333, 0.8333, 0.4948], ["Si", 0.1667, 1.0, 0.4948], ["Si", 0.3333, 0.3333, 0.4948], ["Si", 0.5, 0.6667, 0.4948], ["Si", 0.5, 0.1667, 0.4948], ["Si", 0.6667, 0.5, 0.4948], ["Si", 0.8333, 0.8333, 0.4948], ["Si", 0.6667, 1.0, 0.4948], ["Si", 0.8333, 0.3333, 0.4948], ["Si", 0.0, 0.6667, 0.4948], ["Si", 0.0, 0.1667, 0.4948], ["C", 0.1667, 0.6667, 0.4808], ["C", 0.3333, 0.0, 0.4808], ["C", 0.1667, 0.1667, 0.4808], ["C", 0.3333, 0.5, 0.4808], ["C", 0.5, 0.8333, 0.4808], ["C", 0.5, 0.3333, 0.4808], ["C", 0.6667, 0.6667, 0.4808], ["C", 0.8333, 0.0, 0.4808], ["C", 0.6667, 0.1667, 0.4808], ["C", 0.8333, 0.5, 0.4808], ["C", 0.0, 0.8333, 0.4808], ["C", 0.0, 0.3333, 0.4808], ["Si", 0.1667, 0.6667, 0.4391], ["Si", 0.3333, 0.0, 0.4391], ["Si", 0.1667, 0.1667, 0.4391], ["Si", 0.3333, 0.5, 0.4391], ["Si", 0.5, 0.8333, 0.4391], ["Si", 0.5, 0.3333, 0.4391], ["Si", 0.6667, 0.6667, 0.4391], ["Si", 0.8333, 0.0, 0.4391], ["Si", 0.6667, 0.1667, 0.4391], ["Si", 0.8333, 0.5, 0.4391], ["Si", 0.0, 0.8333, 0.4391], ["Si", 0.0, 0.3333, 0.4391], ["C", 1.0, 0.5, 0.4253], ["C", 0.1667, 0.8333, 0.4253], ["C", 0.0, 0.0, 0.4253], ["C", 0.1667, 0.3333, 0.4253], ["C", 0.3333, 0.6667, 0.4253], ["C", 0.3333, 0.1667, 0.4253], ["C", 0.5, 0.5, 0.4253], ["C", 0.6667, 0.8333, 0.4253], ["C", 0.5, 1.0, 0.4253], ["C", 0.6667, 0.3333, 0.4253], ["C", 0.8333, 0.6667, 0.4253], ["C", 0.8333, 0.1667, 0.4253], ["Si", 1.0, 0.5, 0.3834], ["Si", 0.1667, 0.8333, 0.3834], ["Si", 0.0, 0.0, 0.3834], ["Si", 0.1667, 0.3333, 0.3834], ["Si", 0.3333, 0.6667, 0.3834], ["Si", 0.3333, 0.1667, 0.3834], ["Si", 0.5, 0.5, 0.3834], ["Si", 0.6667, 0.8333, 0.3834], ["Si", 0.5, 1.0, 0.3834], ["Si", 0.6667, 0.3333, 0.3834], ["Si", 0.8333, 0.6667, 0.3834], ["Si", 0.8333, 0.1667, 0.3834], ["C", 0.1667, 0.6667, 0.3694], ["C", 0.3333, 0.0, 0.3694], ["C", 0.1667, 0.1667, 0.3694], ["C", 0.3333, 0.5, 0.3694], ["C", 0.5, 0.8333, 0.3694], ["C", 0.5, 0.3333, 0.3694], ["C", 0.6667, 0.6667, 0.3694], ["C", 0.8333, 0.0, 0.3694], ["C", 0.6667, 0.1667, 0.3694], ["C", 0.8333, 0.5, 0.3694], ["C", 0.0, 0.8333, 0.3694], ["C", 0.0, 0.3333, 0.3694], ["H", 0.1667, 0.6667, 0.3458], ["H", 0.3333, 0.0, 0.3458], ["H", 0.1667, 0.1667, 0.3458], ["H", 0.3333, 0.5, 0.3458], ["H", 0.5, 0.8333, 0.3458], ["H", 0.5, 0.3333, 0.3458], ["H", 0.6667, 0.6667, 0.3458], ["H", 0.8333, 0.0, 0.3458], ["H", 0.6667, 0.1667, 0.3458], ["H", 0.8333, 0.5, 0.3458], ["H", 0.0, 0.8333, 0.3458], ["H", 0.0, 0.3333, 0.3458], ["Si", 0.0006, 0.4972, 0.0001], ["Si", 0.1654, 0.8317, 0.0024], ["Si", 0.0004, 0.9976, 0.0024], ["Si", 0.1674, 0.3309, 0.0006], ["Si", 0.3335, 0.6673, 0.0001], ["Si", 0.3328, 0.1672, 0.9991], ["Si", 0.4989, 0.4998, 0.9975], ["Si", 0.6678, 0.8316, 0.999], ["Si", 0.5009, 0.9964, 0.9994], ["Si", 0.6654, 0.3292, 0.9972], ["Si", 0.8302, 0.6623, 0.0015], ["Si", 0.8367, 0.1624, 0.0004], ["C", 0.166, 0.6652, 0.0144], ["C", 0.3342, 0.9997, 0.0132], ["C", 0.1676, 0.1655, 0.0146], ["C", 0.3331, 0.4996, 0.013], ["C", 0.5008, 0.8318, 0.0137], ["C", 0.5005, 0.3328, 0.0122], ["C", 0.6648, 0.6639, 0.0135], ["C", 0.8336, 0.9971, 0.0146], ["C", 0.6678, 0.1641, 0.0124], ["C", 0.8321, 0.4952, 0.0133], ["C", 0.9988, 0.8301, 0.0148], ["C", 0.0008, 0.3319, 0.0138], ["Si", 0.1664, 0.6662, 0.056], ["Si", 0.3338, 0.0003, 0.0555], ["Si", 0.1672, 0.1669, 0.056], ["Si", 0.3336, 0.5001, 0.0552], ["Si", 0.5004, 0.8331, 0.0554], ["Si", 0.5003, 0.3336, 0.0547], ["Si", 0.6657, 0.6658, 0.0553], ["Si", 0.8329, 0.9993, 0.0559], ["Si", 0.6667, 0.1661, 0.055], ["Si", 0.8324, 0.4984, 0.0553], ["Si", 0.9996, 0.8326, 0.0563], ["Si", 0.0, 0.3332, 0.0557], ["C", 0.1667, 0.5, 0.0695], ["C", 0.3333, 0.8333, 0.0695], ["C", 0.1667, 1.0, 0.0695], ["C", 0.3333, 0.3333, 0.0695], ["C", 0.5, 0.6667, 0.0695], ["C", 0.5, 0.1667, 0.0695], ["C", 0.6667, 0.5, 0.0695], ["C", 0.8333, 0.8333, 0.0695], ["C", 0.6667, 1.0, 0.0695], ["C", 0.8333, 0.3333, 0.0695], ["C", 0.0, 0.6667, 0.0695], ["C", 0.0, 0.1667, 0.0695], ["Si", 0.1667, 0.5, 0.1114], ["Si", 0.3333, 0.8333, 0.1114], ["Si", 0.1667, 1.0, 0.1114], ["Si", 0.3333, 0.3333, 0.1114], ["Si", 0.5, 0.6667, 0.1114], ["Si", 0.5, 0.1667, 0.1114], ["Si", 0.6667, 0.5, 0.1114], ["Si", 0.8333, 0.8333, 0.1114], ["Si", 0.6667, 1.0, 0.1114], ["Si", 0.8333, 0.3333, 0.1114], ["Si", 0.0, 0.6667, 0.1114], ["Si", 0.0, 0.1667, 0.1114], ["C", 0.1667, 0.6667, 0.1253], ["C", 0.3333, 0.0, 0.1253], ["C", 0.1667, 0.1667, 0.1253], ["C", 0.3333, 0.5, 0.1253], ["C", 0.5, 0.8333, 0.1253], ["C", 0.5, 0.3333, 0.1253], ["C", 0.6667, 0.6667, 0.1253], ["C", 0.8333, 0.0, 0.1253], ["C", 0.6667, 0.1667, 0.1253], ["C", 0.8333, 0.5, 0.1253], ["C", 0.0, 0.8333, 0.1253], ["C", 0.0, 0.3333, 0.1253], ["Si", 0.1667, 0.6667, 0.1671], ["Si", 0.3333, 0.0, 0.1671], ["Si", 0.1667, 0.1667, 0.1671], ["Si", 0.3333, 0.5, 0.1671], ["Si", 0.5, 0.8333, 0.1671], ["Si", 0.5, 0.3333, 0.1671], ["Si", 0.6667, 0.6667, 0.1671], ["Si", 0.8333, 0.0, 0.1671], ["Si", 0.6667, 0.1667, 0.1671], ["Si", 0.8333, 0.5, 0.1671], ["Si", 0.0, 0.8333, 0.1671], ["Si", 0.0, 0.3333, 0.1671], ["C", 1.0, 0.5, 0.1809], ["C", 0.1667, 0.8333, 0.1809], ["C", 0.0, 0.0, 0.1809], ["C", 0.1667, 0.3333, 0.1809], ["C", 0.3333, 0.6667, 0.1809], ["C", 0.3333, 0.1667, 0.1809], ["C", 0.5, 0.5, 0.1809], ["C", 0.6667, 0.8333, 0.1809], ["C", 0.5, 1.0, 0.1809], ["C", 0.6667, 0.3333, 0.1809], ["C", 0.8333, 0.6667, 0.1809], ["C", 0.8333, 0.1667, 0.1809], ["Si", 1.0, 0.5, 0.2228], ["Si", 0.1667, 0.8333, 0.2228], ["Si", 0.0, 0.0, 0.2228], ["Si", 0.1667, 0.3333, 0.2228], ["Si", 0.3333, 0.6667, 0.2228], ["Si", 0.3333, 0.1667, 0.2228], ["Si", 0.5, 0.5, 0.2228], ["Si", 0.6667, 0.8333, 0.2228], ["Si", 0.5, 1.0, 0.2228], ["Si", 0.6667, 0.3333, 0.2228], ["Si", 0.8333, 0.6667, 0.2228], ["Si", 0.8333, 0.1667, 0.2228], ["C", 0.1667, 0.6667, 0.2367], ["C", 0.3333, 0.0, 0.2367], ["C", 0.1667, 0.1667, 0.2367], ["C", 0.3333, 0.5, 0.2367], ["C", 0.5, 0.8333, 0.2367], ["C", 0.5, 0.3333, 0.2367], ["C", 0.6667, 0.6667, 0.2367], ["C", 0.8333, 0.0, 0.2367], ["C", 0.6667, 0.1667, 0.2367], ["C", 0.8333, 0.5, 0.2367], ["C", 0.0, 0.8333, 0.2367], ["C", 0.0, 0.3333, 0.2367], ["H", 0.1667, 0.6667, 0.2604], ["H", 0.3333, 0.0, 0.2604], ["H", 0.1667, 0.1667, 0.2604], ["H", 0.3333, 0.5, 0.2604], ["H", 0.5, 0.8333, 0.2604], ["H", 0.5, 0.3333, 0.2604], ["H", 0.6667, 0.6667, 0.2604], ["H", 0.8333, 0.0, 0.2604], ["H", 0.6667, 0.1667, 0.2604], ["H", 0.8333, 0.5, 0.2604], ["H", 0.0, 0.8333, 0.2604], ["H", 0.0, 0.3333, 0.2604], ["La", 0.2431, 0.4925, 0.9234], ["La", 0.7785, 0.9782, 0.7348], ["O", 0.683, 0.354, 0.6443], ["O", 0.9252, 0.604, 0.6908], ["Ga", 0.2434, 0.019, 0.8311], ["O", 0.4789, 0.4957, 0.6403], ["O", 0.9271, 0.0191, 0.8059], ["O", 0.3904, 0.671, 0.7443], ["Ga", 0.9883, 0.6491, 0.9477], ["Ga", 0.8369, 0.8456, 0.6629], ["Ga", 0.687, 0.6541, 0.856], ["O", 0.1124, 0.3044, 0.822], ["La", 0.6668, 0.2592, 0.8446], ["Ga", 0.6655, 0.5391, 0.7891], ["Ga", 0.3899, 0.2302, 0.7617], ["O", 0.8835, 0.7908, 0.8499], ["O", 0.0645, 0.0598, 0.9152], ["O", 0.9455, 0.4325, 0.8485], ["La", 0.8604, 0.3429, 0.6845], ["O", 0.1132, 0.9114, 0.8003], ["O", 0.0912, 0.5041, 0.7831], ["O", 0.6763, 0.8355, 0.9635], ["O", 0.4702, 0.5313, 0.7898], ["O", 0.4324, 0.1618, 0.8354], ["Ga", 0.9127, 0.8289, 0.8084], ["O", 0.7631, 0.9707, 0.899], ["O", 0.2158, 0.8588, 0.8536], ["O", 0.1714, 0.116, 0.8517], ["O", 0.6691, 0.6115, 0.8956], ["O", 0.4951, 0.9876, 0.9626], ["O", 0.6622, 0.3193, 0.9611], ["O", 0.7212, 0.7343, 0.7985], ["Ga", 0.0936, 0.1754, 0.7912], ["O", 0.0158, 0.5135, 0.6439], ["O", 0.1632, 0.3219, 0.9641], ["O", 0.2514, 0.7693, 0.6937], ["O", 0.821, 0.1648, 0.6434], ["O", 0.3109, 0.0551, 0.7423], ["O", 0.3425, 0.3979, 0.8919], ["Ga", 0.148, 0.9077, 0.7591], ["O", 0.5128, 0.0024, 0.6444], ["La", 0.6931, 0.1536, 0.9263], ["Ga", 0.161, 0.2533, 0.722], ["Ga", 0.5493, 0.7423, 0.804], ["O", 0.6393, 0.9223, 0.7812], ["O", 0.9834, 0.7123, 0.9119], ["O", 0.5831, 0.3225, 0.7733], ["La", 0.3622, 0.3557, 0.839], ["O", 0.4923, 0.5018, 0.9615], ["O", 0.6548, 0.5824, 0.7443], ["La", 0.5295, 0.3859, 0.9221], ["La", 0.8059, 0.81, 0.927], ["O", 0.8745, 0.614, 0.7985], ["O", 0.5675, 0.9032, 0.699], ["Ga", 0.632, 0.9146, 0.8684], ["O", 0.4055, 0.5638, 0.6939], ["O", 0.6291, 0.4833, 0.8344], ["O", 0.2844, 0.7318, 0.908], ["Ga", 0.8521, 0.6707, 0.7241], ["La", 0.9931, 0.6549, 0.8642], ["Ga", 0.6881, 0.302, 0.7421], ["Ga", 0.3308, 0.839, 0.944], ["O", 0.1593, 0.7407, 0.7586], ["O", 0.2757, 0.203, 0.7938], ["O", 0.1637, 0.8407, 0.6433], ["O", 0.372, 0.7265, 0.8089], ["O", 0.1698, 0.1299, 0.6938], ["O", 0.8218, 0.6831, 0.6419], ["Ga", 0.1821, 0.0223, 0.9396], ["O", 0.0706, 0.3171, 0.6952], ["O", 0.9621, 0.8357, 0.7458], ["O", 0.7504, 0.0711, 0.8444], ["O", 0.9983, 0.0004, 0.6417], ["O", 0.6736, 0.838, 0.6417], ["O", 0.3237, 0.166, 0.9627], ["Ga", 0.98, 0.583, 0.7708], ["O", 0.5784, 0.7455, 0.8479], ["O", 0.5261, 0.9947, 0.8815], ["O", 0.0348, 0.1639, 0.7527], ["Ga", 0.395, 0.7301, 0.7037], ["O", 0.1689, 0.3251, 0.6418], ["Ga", 0.775, 0.0621, 0.8045], ["O", 0.0038, 0.2823, 0.912], ["Ga", 0.2743, 0.674, 0.7754], ["O", 0.8511, 0.4932, 0.741], ["O", 0.348, 0.3508, 0.7376], ["O", 0.8515, 0.1567, 0.964], ["Ga", 0.4641, 0.5444, 0.7477], ["O", 0.8521, 0.0202, 0.684], ["Ga", 0.6634, 0.9842, 0.6634], ["La", 0.3501, 0.0495, 0.6833], ["O", 0.6687, 0.3064, 0.895], ["O", 0.3131, 0.9891, 0.9188], ["Ga", 0.0461, 0.1597, 0.6688], ["O", 0.8387, 0.6626, 0.9651], ["O", 0.7659, 0.1915, 0.7293], ["O", 0.3473, 0.1702, 0.6432], ["O", 0.5951, 0.2902, 0.7055], ["Ga", 0.0938, 0.6825, 0.6682], ["Ga", 0.3312, 0.8991, 0.8853], ["Ga", 0.0125, 0.1681, 0.9431], ["O", 0.8199, 0.2494, 0.7978], ["Ga", 0.3189, 0.4964, 0.6585], ["O", 0.7658, 0.7413, 0.6971], ["Ga", 0.9972, 0.3822, 0.8142], ["La", 0.6238, 0.4917, 0.6779], ["O", 0.1589, 0.8281, 0.9642], ["La", 0.9922, 0.1366, 0.8702], ["O", 0.0084, 0.9982, 0.9659], ["O", 0.0094, 0.5053, 0.9632], ["O", 0.3227, 0.6538, 0.6418], ["O", 0.3261, 0.6782, 0.9638]]}, "definitions": "The barrier for holes is the channel's valence edge less the insulator's, and that for electrons is the insulator's conduction edge less the channel's. By our own rule, the glass's valence edge passes over one filled level for every 20 anions, which in oxides usually puts it 0.2 to 0.7 eV under the highest, and with nitrogen can put it further. Its conduction edge passes over up to as many empty levels that are spread over fewer than ten atoms.", "run_times": ["r²SCAN and HSE06 on the channel's crystal (8 atoms): 8 s on 16 vCPUs (Intel Xeon).", "melt, quench and vibrations of the glass with PET-MAD, 6 runs (110 atoms): 2,266 to 2,457 s each on 4 vCPUs (AMD EPYC).", "r²SCAN relaxation of the glass in the DFT code, 6 runs (110 atoms): 172 to 294 s each on 16 vCPUs (AMD EPYC, Intel Xeon).", "levels of the glass in the DFT code, once with HSE06 and twice with dielectric-dependent PBE0, 6 runs (110 atoms): 344 to 837 s each on 16 vCPUs (AMD EPYC, Intel Xeon).", "melt and quench of the insulator on the channel with PET-MAD, 10 runs (280 atoms): 800 to 2,913 s each on 16 vCPUs (AMD EPYC).", "r²SCAN relaxation of the stack in the DFT code, 10 runs (376 atoms): 217 to 989 s each on 16 vCPUs (AMD EPYC, Intel Xeon)."]}